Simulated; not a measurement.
{"material": "amorphous SiO₂/largely crystalline HfO₂ with an oxide layer of 75% B and 25% Sm", "family": "dipole layers between amorphous silica and largely crystalline hafnia", "design": {"dopant": "Sm", "codopant": "B", "share": 75}, "added_cations_1e14_per_cm2": {"B": 5.44, "Sm": 1.81}, "method": "Learned potentials made this structure. NEP89 quenched the two films, and PET-MAD relaxed them, and then, with every mass set to 25 u, melted the middle of the stack at 5000 K, held it at 3200 K for 4.5 ps, cooled it to 1400 K in 9 ps and then to 100 K, and relaxed it. r²SCAN in our DFT code at 500 eV (PAW, Γ point, dipole correction) then relaxed it for up to 12 steps, towards 0.12 eV/Å. Atoms tagged 0 stayed where the potentials put them, and those tagged 2 moved as one body. The undoped stacks' and crystalline oxides' values were calculated beforehand in our DFT code, with the same PAW files. A threshold shift is the vacuum step of a blank, which is the same stack with a layer of HfO₂, less this stack's. The learned potential is poor for open 4f shells, so it melted Y in place of Sm, and only the DFT relaxation tells the two apart. There Sm is trivalent, with its 4f electrons held in the core, so their levels are left out of the gap.", "check_against_measurements": "This method missed its check: for six elements, differences between mean shifts were 0.32 V off, where 0.25 was allowed and predicting no change gives 0.44. That supports a large change's direction, and not its size. The other quantities are unchecked. No measured shift was compared for B. No measured shift was compared for Sm.", "limits": "There is no silicon channel, gate metal or fixed charge, and the layer was put at the interface by hand. The potentials have no explicit long-range electrostatics. PET-MAD's energies favour large dipoles more than r²SCAN's do, so it probably exaggerates differences between layers. The slab's free faces can set its gap. The melt's height is fixed by an assumed volume for each oxide, which the added thickness mostly repeats.", "note": "This is one small glass. Its step scatters from glass to glass by 0.6 to 1.2 V, depending on the layer, so only the mean of many is a prediction. A state's shares are as our DFT code divides it among the atoms, and another division would give other shares.", "caution": "Some of these results are doubtful; see the notes after them.", "zero_of_the_shifts": "The blank only adds HfO₂ to HfO₂, which should shift nothing, yet its vacuum step lies 0.26 ± 0.05 V from that of the stack with no layer, for an unknown cause. So the zero of these shifts is unsure by about that much, and those from the blank were mostly more negative than the measured ones. This layer's mean shift is negative from the blank and positive from the stack with no layer, so the calculation doesn't show which way it moves a threshold.", "threshold_shift_of_all_cells_V": {"mean": -0.208, "standard_error": 0.078, "cells": 127, "mean_from_the_stack_with_no_layer": 0.052}, "r2SCAN": {"vacuum_step_hafnia_less_silica_eV": -0.724, "slab_gap_eV": 4.317, "highest_filled_state_shares": {"O": 0.96, "Si": 0.0, "Hf": 0.04, "B": 0.0, "Sm": 0.0}, "lowest_empty_state_shares": {"O": 0.4, "Si": 0.0, "Hf": 0.6, "B": 0.0, "Sm": 0.0}, "threshold_shift_V": -0.614, "largest_force_left_eV_per_angstrom": 0.098, "dopants": {"B": {"effective_coordination_number": 2.93, "oxygen_bond_angstrom": 1.372, "share_of_its_oxygens_on_Si": 0.38, "share_of_its_oxygens_on_Hf": 0.56}, "Sm": {"effective_coordination_number": 4.94, "oxygen_bond_angstrom": 2.322, "share_of_its_oxygens_on_Si": 0.67, "share_of_its_oxygens_on_Hf": 0.42}}, "Si_O_Si_bridges": 41, "oxygens_on_one_Si": 14, "O_O_bonds": 0}, "structure_from_the_learned_potentials": {"cell_angstrom": [10.5, 10.5, 29.0], "elements": "O Si O O O O Si O O O Si O O O Si O O Si O Si O Si O O O Si O Si Si O Si Si O O O O Si O O O O O Si O O O O O Si Si Si Si O O O O O O O O Si O O Si Si Si O O Si O Si O Hf O O O Hf Hf Hf O O O Hf Hf O O O Hf Hf O O Hf O O O O Hf O O Hf Hf Hf O O O O O O Hf O Hf O O O O O Hf O Hf Hf O Hf O Hf O O O O O O Hf O Hf O O O O O Hf Hf O O O O O O O B O O O O O B O Sm B B O O Sm B O B", "tags": "10101111011001011011101010001011110111000010000100101010010000010110110022222221112212211212111112211222112221112121212121212121221122121211121111111111111111111111", "positions_angstrom": [[6.805, 2.201, 16.296], [9.276, 6.598, 8.909], [1.345, 9.761, 10.069], [2.996, 5.014, 5.192], [8.429, 5.967, 12.845], [8.108, 9.756, 12.491], [8.507, 5.141, 11.447], [9.872, 1.404, 13.077], [1.563, 6.036, 6.923], [8.611, 6.305, 10.331], [0.828, 1.22, 12.413], [9.256, 2.443, 7.476], [2.486, 1.594, 8.916], [7.6, 1.087, 14.217], [8.118, 1.306, 7.365], [7.854, 1.568, 11.493], [0.889, 10.074, 12.304], [5.619, 5.34, 8.463], [3.214, 0.683, 11.279], [2.646, 0.258, 9.851], [9.69, 4.101, 11.1], [3.418, 9.474, 7.446], [1.95, 1.576, 13.602], [8.483, 7.932, 8.39], [5.426, 10.08, 13.004], [4.455, 5.193, 5.895], [5.246, 6.572, 5.532], [1.819, 4.564, 6.259], [7.076, 0.742, 15.751], [4.248, 5.209, 7.553], [4.785, 9.609, 14.487], [0.648, 3.772, 10.442], [7.506, 7.944, 14.517], [4.423, 8.086, 14.495], [0.328, 7.123, 8.855], [6.319, 10.148, 10.628], [8.396, 0.823, 12.847], [1.551, 5.086, 10.848], [0.644, 3.569, 8.763], [4.739, 2.2, 7.609], [10.146, 8.079, 6.481], [4.772, 8.794, 6.87], [7.174, 6.845, 13.399], [6.522, 4.073, 7.944], [7.016, 1.912, 6.331], [3.622, 9.763, 9.049], [6.17, 6.789, 7.991], [7.162, 4.266, 11.408], [5.922, 2.996, 6.853], [5.887, 7.631, 6.617], [6.811, 1.182, 10.296], [8.675, 8.676, 6.965], [7.377, 6.215, 19.727], [8.685, 10.321, 7.014], [1.035, 2.346, 11.229], [0.257, 4.085, 6.156], [2.465, 3.141, 6.78], [4.637, 3.808, 12.308], [2.119, 8.528, 7.299], [7.323, 1.287, 8.78], [10.026, 3.853, 7.61], [3.101, 0.407, 6.713], [5.366, 3.873, 5.593], [6.591, 9.349, 12.034], [0.922, 7.451, 7.362], [5.632, 3.909, 11.071], [5.612, 2.29, 10.571], [9.201, 5.213, 8.01], [1.705, 6.294, 11.987], [5.218, 5.052, 9.989], [3.167, 1.871, 7.461], [7.318, 8.254, 6.127], [9.717, 2.519, 22.279], [8.362, 9.522, 23.739], [3.112, 6.018, 23.749], [8.362, 6.018, 23.74], [9.73, 6.017, 22.272], [7.061, 4.266, 23.378], [9.73, 9.52, 22.27], [4.9, 6.054, 20.162], [6.147, 5.797, 14.11], [10.184, 5.939, 20.235], [1.815, 7.768, 23.379], [7.067, 7.769, 23.37], [7.785, 1.432, 19.151], [8.304, 0.782, 21.789], [5.912, 2.521, 23.807], [4.155, 6.062, 14.23], [6.033, 7.794, 19.578], [3.054, 4.261, 21.798], [10.068, 9.839, 20.141], [1.808, 0.77, 23.386], [0.237, 0.539, 17.887], [1.236, 7.622, 17.552], [2.722, 3.586, 16.717], [0.242, 4.561, 18.162], [7.816, 8.007, 16.42], [0.66, 2.519, 23.808], [5.583, 4.266, 21.994], [3.891, 2.477, 18.288], [1.042, 4.159, 19.962], [4.478, 6.019, 22.276], [0.334, 4.266, 21.996], [5.922, 6.024, 23.799], [10.436, 2.467, 20.225], [5.073, 0.948, 18.16], [3.066, 7.771, 21.794], [5.582, 0.773, 21.994], [4.466, 2.52, 22.285], [5.101, 2.576, 20.168], [1.283, 0.722, 19.832], [2.136, 5.97, 19.309], [5.923, 9.517, 23.8], [9.85, 8.295, 16.123], [5.593, 7.77, 21.982], [8.027, 10.241, 16.672], [7.061, 0.772, 23.378], [5.041, 4.172, 18.074], [4.477, 9.52, 22.278], [8.819, 10.45, 18.647], [3.104, 2.522, 23.767], [1.049, 7.671, 19.725], [8.305, 4.26, 21.79], [6.114, 4.478, 19.779], [0.671, 6.022, 23.803], [2.0, 9.368, 19.794], [3.111, 9.522, 23.75], [2.396, 2.668, 19.62], [0.334, 0.773, 21.995], [3.053, 0.782, 21.799], [1.934, 5.66, 17.219], [6.212, 7.785, 17.63], [1.809, 4.266, 23.385], [8.354, 2.521, 23.758], [4.557, 3.909, 15.151], [0.345, 7.769, 21.986], [2.446, 4.459, 14.406], [8.317, 7.771, 21.785], [6.059, 0.627, 19.786], [8.896, 5.548, 18.532], [9.6, 7.751, 18.393], [0.67, 9.516, 23.802], [3.502, 0.189, 14.556], [4.905, 9.45, 20.211], [6.49, 7.739, 12.159], [0.689, 5.481, 15.648], [2.468, 0.909, 17.866], [10.412, 7.919, 17.244], [8.119, 6.01, 16.709], [7.325, 9.414, 19.462], [1.185, 7.793, 11.515], [5.802, 10.213, 15.563], [0.812, 5.776, 13.272], [1.139, 9.155, 11.292], [1.382, 0.641, 15.729], [4.208, 1.734, 12.706], [1.228, 5.235, 14.458], [1.376, 0.688, 17.12], [3.455, 6.166, 16.104], [3.21, 6.438, 12.521], [6.514, 4.27, 16.423], [2.24, 0.735, 14.704], [7.616, 4.051, 18.447], [3.251, 3.95, 15.503]]}, "structure_after_r2SCAN": {"cell_angstrom": [10.5, 10.5, 29.0], "elements": "O Si O O O O Si O O O Si O O O Si O O Si O Si O Si O O O Si O Si Si O Si Si O O O O Si O O O O O Si O O O O O Si Si Si Si O O O O O O O O Si O O Si Si Si O O Si O Si O Hf O O O Hf Hf Hf O O O Hf Hf O O O Hf Hf O O Hf O O O O Hf O O Hf Hf Hf O O O O O O Hf O Hf O O O O O Hf O Hf Hf O Hf O Hf O O O O O O Hf O Hf O O O O O Hf Hf O O O O O O O B O O O O O B O Sm B B O O Sm B O B", "tags": "10101111011001011011101010001011110111000010000100101010010000010110110022222221112212211212111112211222112221112121212121212121221122121211121111111111111111111111", "positions_angstrom": [[6.811, 2.326, 16.146], [9.276, 6.598, 8.909], [1.331, 9.84, 10.052], [2.996, 5.014, 5.192], [8.483, 6.014, 12.846], [8.165, 9.789, 12.416], [8.565, 5.171, 11.464], [9.926, 1.419, 13.038], [1.563, 6.036, 6.923], [8.636, 6.32, 10.335], [0.895, 1.244, 12.402], [9.256, 2.443, 7.476], [2.486, 1.594, 8.916], [7.599, 1.148, 14.106], [8.118, 1.306, 7.365], [7.934, 1.6, 11.422], [0.961, 10.097, 12.306], [5.619, 5.34, 8.463], [3.255, 0.716, 11.28], [2.674, 0.28, 9.864], [9.742, 4.127, 11.121], [3.418, 9.474, 7.446], [2.0, 1.592, 13.602], [8.483, 7.932, 8.39], [5.488, 10.099, 12.969], [4.455, 5.193, 5.895], [5.246, 6.572, 5.532], [1.819, 4.564, 6.259], [7.102, 0.856, 15.658], [4.248, 5.209, 7.553], [4.847, 9.619, 14.442], [0.685, 3.795, 10.435], [7.519, 8.044, 14.432], [4.508, 8.096, 14.387], [0.328, 7.123, 8.855], [6.334, 10.186, 10.602], [8.45, 0.853, 12.781], [1.588, 5.122, 10.772], [0.644, 3.569, 8.763], [4.739, 2.2, 7.609], [10.146, 8.079, 6.481], [4.772, 8.794, 6.87], [7.218, 6.908, 13.353], [6.522, 4.073, 7.944], [7.016, 1.912, 6.331], [3.622, 9.763, 9.049], [6.17, 6.789, 7.991], [7.222, 4.298, 11.411], [5.922, 2.996, 6.853], [5.887, 7.631, 6.617], [6.827, 1.216, 10.295], [8.675, 8.676, 6.965], [7.434, 6.464, 19.617], [8.685, 10.321, 7.014], [1.096, 2.389, 11.232], [0.257, 4.085, 6.156], [2.465, 3.141, 6.78], [4.699, 3.962, 12.312], [2.119, 8.528, 7.299], [7.323, 1.287, 8.78], [10.026, 3.853, 7.61], [3.101, 0.407, 6.713], [5.366, 3.873, 5.593], [6.638, 9.377, 11.994], [0.922, 7.451, 7.362], [5.692, 3.978, 11.075], [5.656, 2.352, 10.603], [9.201, 5.213, 8.01], [1.718, 6.352, 11.89], [5.257, 5.104, 9.994], [3.167, 1.871, 7.461], [7.318, 8.254, 6.127], [9.78, 2.784, 22.164], [8.425, 9.787, 23.624], [3.174, 6.283, 23.634], [8.424, 6.283, 23.626], [9.792, 6.282, 22.157], [7.123, 4.531, 23.263], [9.792, 9.785, 22.156], [4.955, 6.314, 20.045], [6.194, 5.846, 14.053], [10.244, 6.214, 20.118], [1.878, 8.033, 23.264], [7.13, 8.034, 23.256], [7.843, 1.668, 19.024], [8.366, 1.047, 21.674], [5.975, 2.786, 23.692], [4.185, 6.08, 14.079], [6.087, 8.047, 19.48], [3.116, 4.526, 21.683], [10.13, 10.06, 20.054], [1.87, 1.035, 23.271], [0.298, 0.723, 17.823], [1.287, 7.866, 17.416], [2.702, 3.787, 16.67], [0.3, 4.81, 18.059], [7.876, 8.22, 16.323], [0.722, 2.784, 23.694], [5.645, 4.531, 21.879], [3.937, 2.714, 18.194], [1.114, 4.418, 19.872], [4.54, 6.284, 22.162], [0.396, 4.531, 21.881], [5.984, 6.289, 23.684], [10.497, 2.728, 20.111], [5.14, 1.202, 18.048], [3.129, 8.036, 21.68], [5.644, 1.038, 21.88], [4.528, 2.785, 22.171], [5.155, 2.827, 20.055], [1.351, 0.986, 19.762], [2.178, 6.229, 19.191], [5.986, 9.782, 23.686], [9.918, 8.509, 15.945], [5.655, 8.035, 21.868], [8.103, 10.43, 16.583], [7.123, 1.036, 23.263], [5.082, 4.409, 17.97], [4.54, 9.785, 22.164], [8.879, 10.67, 18.564], [3.166, 2.786, 23.652], [1.073, 7.957, 19.605], [8.367, 4.525, 21.675], [6.155, 4.738, 19.667], [0.733, 6.287, 23.688], [2.057, 9.629, 19.703], [3.174, 9.787, 23.636], [2.458, 2.925, 19.541], [0.396, 1.038, 21.88], [3.115, 1.047, 21.685], [1.96, 5.889, 17.119], [6.276, 8.0, 17.532], [1.872, 4.531, 23.27], [8.417, 2.786, 23.643], [4.506, 3.88, 15.043], [0.407, 8.034, 21.871], [2.418, 4.546, 14.318], [8.38, 8.036, 21.67], [6.12, 0.878, 19.678], [8.949, 5.793, 18.434], [9.648, 8.051, 18.239], [0.732, 9.781, 23.687], [3.54, 0.157, 14.537], [4.962, 9.706, 20.096], [6.545, 7.76, 12.082], [0.723, 5.702, 15.539], [2.524, 1.149, 17.782], [10.472, 8.177, 17.082], [8.219, 6.246, 16.614], [7.381, 9.65, 19.365], [1.184, 7.841, 11.43], [5.867, 10.264, 15.506], [0.807, 5.848, 13.156], [1.157, 9.201, 11.266], [1.438, 0.626, 15.696], [4.281, 1.84, 12.772], [1.235, 5.365, 14.362], [1.437, 0.827, 17.064], [3.51, 6.224, 15.946], [3.226, 6.513, 12.402], [6.58, 4.467, 16.272], [2.292, 0.719, 14.677], [7.681, 4.29, 18.362], [3.219, 4.062, 15.432]]}, "notes_on_the_results": {"known_limit": "Where our DFT code holds a lanthanide's 4f shell in the core, it uses pslibrary's PAW files with an added f projector. That projector was set by agreement with VASP, so a repeat in VASP isn't wholly independent. "}, "run_times": ["melt and quench of 2 cells with the learned potential PET-MAD, 64 runs (164 atoms): 2,184 to 7,458 s each on 4 vCPUs (AMD EPYC, Intel Xeon).", "r²SCAN relaxation in our DFT code, 128 runs (164 atoms): 127 to 865 s each on 16 vCPUs (AMD EPYC, Intel Xeon).", "HSE06 single point in our DFT code, 4 runs (164 atoms): 640 to 742 s each on 16 vCPUs (AMD EPYC, Intel Xeon)."]}